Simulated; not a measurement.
{"material": "amorphous SiO₂/largely crystalline HfO₂ with an oxide layer of 75% Ac and 25% Sr", "family": "dipole layers between amorphous silica and largely crystalline hafnia", "design": {"dopant": "Ac", "codopant": "Sr", "share": 25}, "added_cations_1e14_per_cm2": {"Ac": 5.44, "Sr": 1.81}, "method": "Learned potentials made this structure. NEP89 quenched the two films, and PET-MAD relaxed them, and then, with every mass set to 25 u, melted the middle of the stack at 5000 K, held it at 3200 K for 4.5 ps, cooled it to 1400 K in 9 ps and then to 100 K, and relaxed it. r²SCAN at 500 eV (PAW, Γ point, dipole correction) then relaxed it for up to 12 steps, towards 0.12 eV/Å. Atoms tagged 0 stayed where the potentials put them, and those tagged 2 moved as one body. The undoped stacks' and crystalline oxides' values were calculated beforehand in the DFT code, with the same PAW files. A threshold shift is the vacuum step of a blank, which is the same stack with a layer of HfO₂, less this stack's.", "check_against_measurements": "This method missed its check: for six elements, differences between mean shifts were 0.32 V off, where 0.25 was allowed and predicting no change gives 0.44. That supports a large change's direction, and not its size. The other quantities are unchecked. No measured shift was compared for Ac. Measured with Sr alone, in other stacks: the most negative of five caps of unknown dose (Kirsch et al., Applied Physics Letters, 2008), whose shifts were 0.25 to 0.6 V in size (Sivasubramani et al., VLSI Symposium 2007).", "limits": "There is no silicon channel, gate metal or fixed charge, and the layer was put at the interface by hand. The potentials have no explicit long-range electrostatics. PET-MAD's energies favour large dipoles more than r²SCAN's do, so it probably exaggerates differences between layers. The slab's free faces can set its gap. The melt's height is fixed by an assumed volume for each oxide, which the added thickness mostly repeats.", "note": "This is one small glass. Its step scatters from glass to glass by 0.6 to 1.2 V, depending on the layer, so only the mean of many is a prediction. A state's shares are as the DFT code divides it among the atoms, and another division would give other shares.", "zero_of_the_shifts": "The blank only adds HfO₂ to HfO₂, which should shift nothing, yet its vacuum step lies 0.26 ± 0.05 V from that of the stack with no layer, for an unknown cause. So the zero of these shifts is unsure by about that much, and those from the blank were mostly more negative than the measured ones.", "threshold_shift_of_all_cells_V": {"mean": -0.721, "standard_error": 0.079, "cells": 128, "mean_from_the_stack_with_no_layer": -0.456}, "r2SCAN": {"vacuum_step_hafnia_less_silica_eV": -1.522, "slab_gap_eV": 4.179, "highest_filled_state_shares": {"O": 0.95, "Si": 0.01, "Hf": 0.03, "Sr": 0.0, "Ac": 0.01}, "lowest_empty_state_shares": {"O": 0.5, "Si": 0.0, "Hf": 0.25, "Sr": 0.01, "Ac": 0.23}, "threshold_shift_V": -0.303, "largest_force_left_eV_per_angstrom": 0.161, "dopants": {"Ac": {"effective_coordination_number": 5.07, "oxygen_bond_angstrom": 2.532, "share_of_its_oxygens_on_Si": 0.52, "share_of_its_oxygens_on_Hf": 0.52}, "Sr": {"effective_coordination_number": 5.83, "oxygen_bond_angstrom": 2.523, "share_of_its_oxygens_on_Si": 0.5, "share_of_its_oxygens_on_Hf": 0.5}}, "Si_O_Si_bridges": 40, "oxygens_on_one_Si": 15, "O_O_bonds": 0}, "structure_from_the_learned_potentials": {"cell_angstrom": [10.5, 10.5, 30.0], "elements": "O Si O O O O O O Si Si O O O Si O O O Si O O Si O O O Si Si O Si Si Si Si O O O O O O Si Si O Si O Si O O O O O Si Si O O O Si O O O Si O O Si O Si O O Si Si O O O O O Hf O O O Hf O O O O O O O O O Hf O Hf O O O O O O O Hf O O O O O Hf O Hf O O O Hf O Hf Hf Hf O O O Hf O Hf Hf O O O Hf Hf O Hf O Hf O O Hf O O O Hf O Hf Hf Hf O Hf O O O O O Sr O O O Ac O O Ac O Sr Ac Ac Ac Ac O O", "tags": "1100001100011111010100011011000110001000100101011100010010010101011010002121112222112222121221221112211112122222121211112112212221221111121221111111111111111111111", "positions_angstrom": [[1.258, 4.659, 11.613], [0.796, 1.091, 9.587], [7.84, 9.416, 5.935], [8.157, 5.403, 7.724], [1.144, 0.239, 6.181], [3.814, 4.537, 5.922], [4.791, 9.38, 10.599], [6.562, 0.903, 10.055], [5.002, 1.686, 6.457], [2.759, 5.348, 6.885], [5.724, 2.92, 5.711], [5.538, 1.004, 16.2], [4.847, 2.301, 12.981], [6.957, 1.595, 15.788], [9.24, 4.675, 12.609], [7.906, 7.704, 12.418], [7.448, 3.324, 9.232], [8.349, 8.857, 11.41], [1.737, 1.59, 8.304], [1.056, 1.319, 15.432], [8.158, 5.497, 6.096], [0.932, 2.723, 5.983], [3.029, 6.828, 6.303], [9.426, 5.054, 10.048], [0.178, 2.332, 14.545], [9.995, 9.21, 8.987], [9.747, 8.703, 10.524], [2.571, 5.642, 12.445], [6.322, 9.556, 6.501], [4.019, 7.942, 6.919], [8.679, 4.283, 8.774], [5.429, 5.79, 10.207], [0.127, 6.811, 12.027], [1.177, 5.092, 6.783], [6.14, 9.698, 8.119], [0.122, 8.522, 5.938], [1.227, 2.738, 13.295], [4.744, 5.787, 8.781], [5.435, 4.437, 6.166], [9.903, 0.354, 9.037], [10.134, 5.392, 11.496], [5.652, 0.36, 5.84], [0.051, 3.935, 6.561], [2.911, 6.964, 11.601], [9.838, 3.474, 7.956], [5.27, 3.072, 10.516], [8.956, 8.503, 7.974], [1.488, 0.082, 10.618], [1.338, 2.945, 11.696], [6.161, 2.311, 9.364], [4.578, 7.365, 8.355], [5.369, 8.294, 6.087], [9.338, 4.465, 5.607], [8.824, 0.122, 13.728], [8.583, 6.984, 5.696], [2.973, 9.179, 6.828], [0.325, 2.39, 10.571], [1.333, 9.26, 6.785], [5.412, 1.902, 8.002], [2.794, 2.435, 11.239], [9.041, 8.372, 6.353], [6.672, 5.058, 16.963], [1.845, 1.586, 6.684], [7.212, 8.85, 10.272], [5.596, 4.886, 7.728], [4.191, 3.06, 11.741], [6.04, 9.86, 9.732], [3.397, 1.702, 6.274], [9.516, 1.608, 13.595], [3.217, 5.222, 8.467], [0.969, 8.95, 8.342], [6.674, 5.241, 5.467], [6.459, 7.699, 24.107], [2.438, 9.062, 16.959], [10.415, 5.96, 24.48], [6.366, 6.269, 19.443], [2.949, 9.292, 18.851], [6.391, 9.316, 20.424], [2.357, 9.457, 24.527], [5.162, 9.448, 24.476], [2.676, 4.201, 22.703], [10.456, 4.212, 22.517], [3.895, 9.298, 20.841], [9.618, 0.501, 18.76], [2.358, 5.951, 24.521], [7.932, 0.702, 22.716], [6.458, 0.7, 24.103], [7.604, 9.453, 24.533], [10.092, 4.217, 20.118], [10.462, 0.703, 22.52], [0.111, 4.364, 18.045], [10.408, 2.464, 24.471], [2.682, 0.702, 22.712], [3.976, 3.619, 15.761], [5.212, 7.693, 22.518], [7.934, 7.706, 22.722], [2.762, 7.464, 15.583], [9.164, 2.46, 20.92], [8.02, 2.02, 16.913], [5.205, 4.198, 22.51], [2.352, 2.456, 24.522], [1.251, 9.568, 19.986], [0.172, 0.918, 20.347], [8.394, 4.094, 19.013], [8.745, 3.986, 17.007], [10.464, 7.718, 22.527], [1.046, 5.945, 19.911], [7.928, 4.208, 22.71], [3.796, 5.95, 22.994], [7.599, 2.453, 24.522], [9.046, 5.956, 23.006], [1.208, 4.205, 24.1], [5.456, 4.806, 15.369], [5.211, 0.695, 22.515], [0.723, 7.404, 15.689], [5.161, 5.944, 24.472], [5.235, 7.591, 20.477], [9.162, 9.368, 20.799], [10.434, 7.673, 20.393], [6.203, 7.062, 17.606], [5.157, 2.451, 24.469], [6.211, 5.263, 13.549], [3.753, 0.525, 18.796], [1.214, 7.706, 24.11], [1.208, 0.705, 24.105], [2.381, 6.102, 17.337], [3.797, 9.452, 22.999], [7.604, 5.949, 24.531], [9.042, 2.457, 22.997], [3.953, 6.005, 20.825], [10.414, 9.464, 24.491], [3.792, 2.452, 22.992], [1.097, 2.692, 20.014], [7.367, 8.681, 17.801], [4.868, 6.756, 15.976], [0.356, 6.342, 17.385], [4.384, 2.48, 20.759], [6.454, 4.2, 24.098], [5.018, 0.588, 20.363], [9.05, 9.456, 23.011], [2.682, 7.704, 22.715], [7.863, 10.016, 19.247], [2.471, 5.985, 14.0], [9.209, 6.033, 20.883], [4.556, 7.956, 18.567], [8.369, 10.3, 12.189], [6.78, 3.059, 14.981], [9.311, 6.782, 14.213], [2.971, 8.855, 14.147], [6.738, 1.229, 19.578], [7.555, 0.474, 14.691], [7.306, 3.337, 12.695], [9.804, 9.465, 14.226], [9.953, 3.505, 15.348], [3.597, 1.45, 15.062], [3.778, 4.575, 12.191], [0.074, 9.813, 16.6], [2.817, 4.57, 19.17], [1.547, 8.893, 12.201], [6.598, 3.69, 20.402], [5.425, 7.325, 11.884], [9.094, 5.898, 16.464], [10.169, 7.878, 18.44]]}, "structure_after_r2SCAN": {"cell_angstrom": [10.5, 10.5, 30.0], "elements": "O Si O O O O O O Si Si O O O Si O O O Si O O Si O O O Si Si O Si Si Si Si O O O O O O Si Si O Si O Si O O O O O Si Si O O O Si O O O Si O O Si O Si O O Si Si O O O O O Hf O O O Hf O O O O O O O O O Hf O Hf O O O O O O O Hf O O O O O Hf O Hf O O O Hf O Hf Hf Hf O O O Hf O Hf Hf O O O Hf Hf O Hf O Hf O O Hf O O O Hf O Hf Hf Hf O Hf O O O O O Sr O O O Ac O O Ac O Sr Ac Ac Ac Ac O O", "tags": "1100001100011111010100011011000110001000100101011100010010010101011010002121112222112222121221221112211112122222121211112112212221221111121221111111111111111111111", "positions_angstrom": [[1.394, 4.551, 11.379], [0.797, 1.07, 9.549], [7.84, 9.416, 5.935], [8.157, 5.403, 7.724], [1.144, 0.239, 6.181], [3.814, 4.537, 5.922], [4.833, 9.36, 10.626], [6.678, 0.835, 9.996], [5.002, 1.686, 6.457], [2.759, 5.348, 6.885], [5.724, 2.92, 5.711], [6.021, 0.496, 16.029], [4.749, 2.003, 12.994], [7.361, 1.213, 15.579], [9.455, 4.529, 12.502], [8.007, 7.678, 12.425], [7.448, 3.324, 9.232], [8.399, 8.796, 11.365], [1.737, 1.59, 8.304], [1.319, 1.133, 15.178], [8.158, 5.497, 6.096], [0.932, 2.723, 5.983], [3.029, 6.828, 6.303], [9.447, 5.042, 9.991], [0.482, 2.193, 14.304], [9.995, 9.21, 8.987], [9.799, 8.66, 10.499], [2.69, 5.459, 12.182], [6.322, 9.556, 6.501], [4.019, 7.942, 6.919], [8.679, 4.283, 8.774], [5.478, 5.746, 10.175], [0.282, 6.706, 11.83], [1.177, 5.092, 6.783], [6.14, 9.698, 8.119], [0.122, 8.522, 5.938], [1.489, 2.648, 13.083], [4.744, 5.787, 8.781], [5.435, 4.437, 6.166], [9.903, 0.354, 9.037], [10.28, 5.282, 11.368], [5.652, 0.36, 5.84], [0.051, 3.935, 6.561], [3.067, 6.713, 11.284], [9.838, 3.474, 7.956], [5.423, 2.934, 10.597], [8.956, 8.503, 7.974], [1.52, 0.094, 10.567], [1.494, 2.854, 11.497], [6.208, 2.243, 9.349], [4.578, 7.365, 8.355], [5.369, 8.294, 6.087], [9.338, 4.465, 5.607], [9.225, -0.038, 13.478], [8.583, 6.984, 5.696], [2.973, 9.179, 6.828], [0.334, 2.371, 10.496], [1.333, 9.26, 6.785], [5.412, 1.902, 8.002], [2.92, 2.383, 10.944], [9.041, 8.372, 6.353], [6.995, 4.615, 16.627], [1.845, 1.586, 6.684], [7.251, 8.767, 10.241], [5.596, 4.886, 7.728], [4.258, 2.848, 11.74], [6.075, 9.795, 9.739], [3.397, 1.702, 6.274], [9.779, 1.498, 13.372], [3.217, 5.222, 8.467], [0.969, 8.95, 8.342], [6.674, 5.241, 5.467], [6.936, 7.335, 23.554], [2.857, 8.959, 16.4], [10.892, 5.597, 23.928], [6.967, 6.127, 18.892], [3.4, 8.952, 18.315], [6.842, 8.992, 19.909], [2.834, 9.093, 23.975], [5.638, 9.084, 23.924], [3.152, 3.838, 22.151], [10.933, 3.848, 21.964], [4.342, 8.952, 20.283], [10.067, 0.186, 18.236], [2.834, 5.587, 23.969], [8.408, 0.338, 22.163], [6.934, 0.336, 23.551], [8.08, 9.089, 23.98], [10.524, 3.891, 19.67], [10.939, 0.34, 21.967], [0.5, 4.112, 17.592], [10.884, 2.1, 23.918], [3.158, 0.338, 22.16], [4.264, 3.237, 16.053], [5.689, 7.33, 21.966], [8.411, 7.343, 22.17], [3.093, 7.189, 15.187], [9.745, 2.056, 20.396], [8.372, 1.856, 16.646], [5.682, 3.834, 21.958], [2.828, 2.092, 23.97], [1.722, 9.184, 19.464], [0.63, 0.618, 19.805], [8.806, 3.773, 18.694], [9.072, 3.763, 16.689], [10.941, 7.354, 21.975], [1.498, 5.784, 19.228], [8.405, 3.844, 22.158], [4.272, 5.587, 22.441], [8.075, 2.089, 23.969], [9.523, 5.593, 22.454], [1.684, 3.841, 23.547], [5.708, 4.298, 15.127], [5.687, 0.331, 21.963], [1.014, 7.28, 15.359], [5.637, 5.58, 23.92], [5.669, 7.28, 19.903], [9.619, 9.086, 20.298], [10.943, 7.403, 19.872], [6.724, 6.773, 17.038], [5.633, 2.088, 23.916], [6.43, 4.827, 13.337], [4.171, 0.194, 18.236], [1.69, 7.343, 23.558], [1.685, 0.342, 23.552], [2.697, 5.901, 16.803], [4.274, 9.088, 22.446], [8.08, 5.586, 23.978], [9.518, 2.093, 22.444], [4.604, 5.547, 20.234], [10.89, 9.101, 23.938], [4.269, 2.088, 22.44], [1.582, 2.347, 19.384], [7.78, 8.452, 17.233], [5.249, 6.335, 15.526], [0.656, 6.14, 17.006], [4.769, 2.108, 20.245], [6.93, 3.837, 23.546], [5.485, 0.273, 19.811], [9.527, 9.093, 22.458], [3.159, 7.34, 22.162], [8.303, 9.706, 18.742], [2.512, 5.846, 13.721], [9.721, 5.698, 20.38], [5.001, 7.632, 17.986], [8.401, 10.277, 12.081], [6.964, 2.54, 14.653], [9.55, 6.641, 13.972], [3.632, 8.474, 13.705], [7.173, 0.902, 19.05], [8.213, 0.033, 14.748], [7.594, 3.02, 12.378], [10.34, 9.327, 13.655], [10.28, 3.399, 15.073], [3.914, 0.863, 15.156], [3.887, 4.369, 12.179], [0.343, 9.558, 16.17], [3.148, 4.038, 18.271], [1.842, 8.727, 11.91], [6.717, 3.666, 19.738], [5.504, 7.224, 11.972], [9.256, 5.78, 16.248], [10.449, 7.698, 17.981]]}, "run_times": ["melt and quench of 2 cells with the learned potential PET-MAD, 64 runs (163 atoms): 2,123 to 6,211 s each on 4 vCPUs (AMD EPYC, Intel Xeon).", "r²SCAN relaxation, 128 runs (163 atoms): 343 to 2,501 s each on 16 vCPUs (AMD EPYC, Intel Xeon).", "HSE06 single point, 4 runs (163 atoms): 776 to 2,224 s each on 16 vCPUs (AMD EPYC, Intel Xeon)."]}